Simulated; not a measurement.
{"formula": "Cs6CdCl8", "space_group": "Fm-3m", "property": "orbital make-up of the electronic states", "method": {"name": "r²SCAN+rVV10, with Löwdin's projections of the states", "program": "our DFT code", "known_error": "In our tests on 61 crystals, our DFT code and VASP agreed within 0.05 eV on a centre and 1 point on a share nine times in ten, but another choice of orbitals often changes a share by 10 to 60% of itself, and typically moves a centre by 0.1 eV, or by 0.3 for an early metal's d and 0.7 for a metal's p."}, "notes": ["Our DFT code projects the states on free atoms' orbitals, made orthogonal by Löwdin's method, and our own script averages over energy, so counts and shares are approximate.", "A shell's centre is the mean energy of the middle 80% of its filled states, over all its element's atoms, and its marks are the means around their 10% and 90% points. Its count includes its share of the bonds, so a formally empty shell has one too.", "In our tests against measurement (in arXiv:1505.05245 and arXiv:2007.11150), r²SCAN put the d states of Zn and Cd 1.6 to 3.2 eV too high.", "Energies are from the valence-band top, and states are counted down to −17 eV. A shell may have gaps between its marks, so its centre is a mean and needn't be a level. Weight in a distant band can pull a mark far out, and the centre too.", "The shares of the highest filled and the lowest empty state are means over any states that are degenerate with them. Those within 0.3 eV can differ, since a flatter band nearby can outweigh that state.", "The empty d shell of Cs isn't projected on, so the other atoms' shares take in part of that weight.", "These states are calculated without spin–orbit coupling, which would split Cs 5p.", "The remaining notes are on the crystal's structure and ground state.", "The gap of a halide in r²SCAN+rVV10 is typically 25 to 35% too narrow, by our tests."], "caution": "Some of these results are doubtful; see the notes after them.", "structure": {"cell": {"a": 13.566}, "sites": [["Cs", "24d", 0, 0.25, 0.25], ["Cd", "4a", 0, 0, 0], ["Cl", "8c", 0.25, 0.25, 0.25], ["Cl", "24e", 0.1978, 0, 0]], "relaxed_in": "r²SCAN+rVV10", "starting_structure": "a calculated one, made by putting other elements into a structure from the Materials Project or the Crystallography Open Database and relaxing it with the learned potential PET-OMat"}, "values": {"filled_shells": {"Cs 5p": {"electrons_per_atom": 6.0, "centre_eV": -6.02, "lower_mark_eV": -6.2, "upper_mark_eV": -5.8}, "Cd 4d": {"electrons_per_atom": 10.0, "centre_eV": -5.91, "lower_mark_eV": -6.1, "upper_mark_eV": -5.7}, "Cl 3p": {"electrons_per_atom": 5.8, "centre_eV": -0.56, "lower_mark_eV": -1.6, "upper_mark_eV": -0.1}}, "shares_within_0.3_eV_of_the_valence_band_top_percent": {"Cl 3p": 95, "Cd 4d": 2, "the rest": 3}, "shares_within_0.3_eV_of_the_conduction_band_bottom_percent": {"Cl 3p": 7, "the rest": 93}, "shares_of_the_highest_filled_state_percent": {"Cl 3p": 93, "Cd 4d": 5, "the rest": 2}, "shares_of_the_lowest_empty_state_percent": {"Cl 3p": 5, "the rest": 95}}, "ground_state": {"method": "r²SCAN+rVV10", "program": "our DFT code", "energy_above_hull_meV_per_atom": 64, "magnetic_order": "none"}, "notes_on_the_results": {"notes": ["The highest energy at which Cs 5p holds most of the states is −5.76 eV, and the next band begins 3.15 eV above that.", "The rest of the states lies in shells that aren't named, such as most elements' outer s, or in no orbital, as between the atoms. At the conduction-band bottom it is so large that the named shells are a poor description. Most metals' empty p shells aren't projected on, so their neighbours' counts and shares take in part of that weight."]}, "run_times": {"this_property": ["Our DFT code, r²SCAN+rVV10 single point with density of states (15 atoms, 4×4×4 k-mesh, 7×7×7 k-mesh for the density of states): 23 s on 16 vCPUs (Intel Xeon)."]}}